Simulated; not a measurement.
{"formula": "SrZnO2", "space_group": "P3_121", "property": "refractive index and optical absorption", "method": {"name": "r²SCAN by independent particles, moved to HSE06's gap, without excitons, local fields, phonons or spin–orbit coupling", "program": "dft", "known_error": "In our tests on 54 crystals with direct gaps over 1.2 eV, it missed the refractive index measured below the gap by 3% on average, while Abbe numbers were about a quarter too high, and absorption near the edge was often only half the measured."}, "notes": ["The onsets share the error of HSE06's gap. In our tests on 31 oxides and halides of Zn, Cd, Ga, In, Ge, Sn or Sb, HSE06's gap was nearly always narrower than the measured one, by 0.55 eV on average.", "The remaining notes are on the crystal's structure and ground state.", "The gap in r²SCAN is typically 20 to 30% too narrow, by our tests."], "values": {"refractive_index_at_long_wavelengths": 1.84, "electronic_permittivity": 3.4, "refractive_index_at_589_nm": 1.88, "refractive_index_at_589_nm_by_polarisation": {"across c": 1.89, "along c": 1.88}, "birefringence_at_long_wavelengths": 0.003, "birefringence_at_589_nm": 0.004, "abbe_number": 28, "onset_of_direct_absorption_at_1_per_μm_eV": 3.88, "onset_above_band_gap_eV": 0.02, "onset_of_direct_absorption_at_10_per_μm_eV": 4.56, "direct_absorption_at_589_nm_per_μm": 0, "efficiency_of_an_ideal_solar_cell_0.5_μm_thick_by_direct_absorption_percent": 0.1}, "structure": {"cell": {"a": 5.681, "c": 6.517}, "sites": [["Sr", "3a", 0.3485, 0, "1/3"], ["Zn", "3b", 0.4061, 0, "5/6"], ["O", "6c", 0.0986, 0.6866, 0.9464]], "relaxed_in": "r²SCAN", "starting_structure": "a calculated one from the Alexandria database"}, "ground_state": {"method": "r²SCAN", "program": "dft", "energy_above_hull_meV_per_atom": 27, "magnetic_order": "none"}, "notes_on_the_results": {"notes": ["Every transition is moved up by 1.11 eV, which makes the least direct gap 3.86 eV, as in HSE06. That is also its band gap, to within 0.02 eV.", "The transition across r²SCAN's least direct gap, at Γ, is allowed: its Kane energy 2|p|²/m is 2.79 eV, as a mean over polarisations (4.2 across c and 0.00 along c). That is summed over the 2 transitions within about 0.03 eV of the lowest.", "Some polarisation reaches 1 per μm at 3.87 eV, and at 4.02 eV all of them do, a spread of 0.16 eV. By axis, it is first reached at 3.87 eV across c and 4.02 eV along c.", "Up to 11 eV, the mean ε₂, smoothed, has peaks of 2.1 at 6.7 eV, 3.0 at 7.4 eV and 3.9 at 9.3 eV.", "The remaining notes are on the crystal's structure and ground state.", "The crystal lies 27 meV per atom above another structure of this formula, a measured one (COD 1540012) in space group Pnma."]}, "run_times": {"this_property": ["HSE06 single point with band energies (12 atoms, 4×4×4 k-mesh, bands at 1 k-point): 24 s on 16 vCPUs (AMD EPYC).", "r²SCAN single point with independent-particle optics, 2 runs (12 atoms, 5×5×5 k-mesh): 12 s (1 k-point for the optics, 35 empty bands) and 3.0 min (54 empty bands) on 4 vCPUs (AMD EPYC).", "Together these used 19 vCPU-minutes."]}}